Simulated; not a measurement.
{"formula": "Au6Zn6Ga", "space_group": "P6/mmm", "property": "Mössbauer parameters", "of": {"nucleus": "197Au"}, "method": {"name": "r²SCAN", "program": "dft", "known_error": "Those of linear gold(I) were 11 to 38% too small, and those of square-planar gold(III) up to 1.9 mm/s off, most of all where the measured one is near zero."}, "notes": ["Spin–orbit coupling is left out, which can move the gradients at and beside Au. In our tests it moved some heavy elements' by next to nothing, and Bi's in Bi₂Se₃ by over half.", "The line was fitted to shifts from −1.47 to +2.45 mm/s, so one outside that range may be further off."], "caution": "Some of these results are doubtful; see the notes after them.", "structure": {"cell": {"a": 5.23, "c": 8.971}, "sites": [["Au", "2c", "1/3", "2/3", 0], ["Au", "2d", "1/3", "2/3", 0.5], ["Au", "2e", 0, 0, 0.3355], ["Zn", "6i", 0.5, 0, 0.2495], ["Ga", "1a", 0, 0, 0]], "relaxed_in": "r²SCAN", "starting_structure": "a calculated one from the Alexandria database"}, "values": {"sites": {"Au1": {"isomer_shift_mm_per_s": null, "quadrupole_splitting_mm_per_s": -1.47, "Vzz_1e21_V_per_m2": -13.9, "asymmetry": 0, "Vzz_axis": "along c"}, "Au2": {"isomer_shift_mm_per_s": null, "quadrupole_splitting_mm_per_s": -0.82, "Vzz_1e21_V_per_m2": -7.71, "asymmetry": 0, "Vzz_axis": "along c"}, "Au3": {"isomer_shift_mm_per_s": null, "quadrupole_splitting_mm_per_s": 0.6, "Vzz_1e21_V_per_m2": 5.68, "asymmetry": 0, "Vzz_axis": "along c (along its bonds to Au and Ga)"}}}, "ground_state": {"method": "r²SCAN", "program": "dft", "energy_above_hull_meV_per_atom": 93, "magnetic_order": "none"}, "notes_on_the_results": {"notes": ["The parameters are for atoms at rest. Velocities are for the γ ray of 77.3 keV. The splitting has the sign of eQVzz, for the ground level's tabulated quadrupole moment Q of +547 mb (Stone, IAEA, INDC(NDS)-0833, 2021). A site's number counts its element's sites in the structure's order.", "At Au1 the isomer shift comes out as +2.46 mm/s.", "At Au1, a coarser mesh of k-points changes the quadrupole splitting by 0.12 mm/s.", "At Au2 the isomer shift comes out as +1.01 mm/s.", "At Au3 the isomer shift comes out as +2.87 mm/s.", "By Löwdin's projections in the DFT code, Au1's d orbitals hold 9.73 electrons, and dxy + dx²−y² − (dxz + dyz)/2 − dz² is +0.01, with z along the axis of Vzz; Au2's d orbitals hold 9.80 electrons, and dxy + dx²−y² − (dxz + dyz)/2 − dz² is +0.04, with z along the axis of Vzz; Au3's d orbitals hold 9.78 electrons, and dxy + dx²−y² − (dxz + dyz)/2 − dz² is 0.00, with z along the axis of Vzz. These counts move charge from anions to cations, so they compare only between sites with like neighbours, and to about 0.03 electron. A positive imbalance makes Vzz more positive, but uneven p orbitals, which aren't counted, often outweigh it.", "The isomer shift is against a source in Pt, from the density at the nucleus by a straight line that is fitted to the measured shifts of 12 sites. It misses those by nearly a fifth of their range, so the shift isn't given as a value."]}, "run_times": {"this_property": ["r²SCAN single point with electric field gradients (13 atoms, 1,008 k-points): 17 s on 4 vCPUs (Intel Xeon).", "r²SCAN single point with electric field gradients on a coarser k-mesh as a check (13 atoms, 600 k-points): 73 s on 4 vCPUs (Intel Xeon).", "r²SCAN single point (13 atoms, 600 k-points): 65 s on 4 vCPUs (Intel Xeon).", "Together these used 10 vCPU-minutes."]}}